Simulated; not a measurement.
{"formula": "Na3ScU2N6", "space_group": "C2/m", "property": "Bader charges", "method": {"name": "r²SCAN, with Bader's analysis of the density", "program": "our DFT code", "known_error": "In our tests on over 100 crystals, our DFT code's and VASP's mean charges of an element differed by 0.01 e in the median, and by about 0.3 e at most, in perchlorates, where our DFT code's match a calculation with all the electrons."}, "notes": ["A Bader charge is not an oxidation state: in a salt it's usually smaller, and in an alloy it also counts how the atoms share the space.", "Our own script averages the atoms' charges, and gives any maximum of the density on a bond between two like atoms of a non-metal or metalloid to those atoms.", "The values leave out spin–orbit coupling.", "The remaining notes are on the crystal's structure and ground state.", "In our tests against measurement, r²SCAN bound U₂N₃ too strongly, by 0.12 to 0.15 eV per atom, though it had UN's formation energy right.", "The gap in r²SCAN is typically 20 to 30% too narrow, by our tests.", "With spin–orbit coupling a gap in r²SCAN is usually too narrow, so it needn't be nearer the real one than the gap without."], "values": {"mean_charges_e": {"Na": 0.84, "Sc": 1.92, "U": 2.48, "N": -1.57}, "mean_basin_volumes_Å3": {"Na": 8.8, "Sc": 9.6, "U": 15.4, "N": 16.8}}, "structure": {"cell": {"a": 5.884, "b": 10.198, "c": 5.927, "beta": 109.3}, "sites": [["Na", "2a", 0, 0, 0], ["Na", "4g", 0, 0.3381, 0], ["Sc", "2d", 0, 0.5, 0.5], ["U", "4h", 0, 0.1668, 0.5], ["N", "4i", 0.2166, 0, 0.6869], ["N", "8j", 0.235, 0.3272, 0.6856]], "relaxed_in": "r²SCAN", "starting_structure": "a calculated one from the Alexandria database"}, "ground_state": {"method": "r²SCAN", "program": "our DFT code", "energy_above_hull_meV_per_atom": 0, "magnetic_order": "none"}, "run_times": {"this_property": ["Our DFT code, r²SCAN single point with Bader charges (12 atoms, 294 k-points): 25 s on 4 vCPUs (AMD EPYC)."]}}